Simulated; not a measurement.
{"title": "Diffusion of Ag through W₂C, by W vacancies", "series": ["Ag in conducting carbides, on a metal's site", "Guests in W₂C, on the W site"], "method": "Plane-wave PAW DFT in our DFT code, in a neutral periodic cell of the ideal crystal, of fixed size, at 0 K, with no zero-point energy or spin–orbit coupling. The learned potential PET-OMat-S 1.0 proposed starting structures, and gives none of the values. r²SCAN relaxed them with quicker settings: a 2×2×2 k-mesh, a smearing of 0.2 eV, coarser grids, larger cores for a host's late metals, and plane waves that fade out around 390 eV. r²SCAN's energies are single points at those structures, on a 6×6×6 mesh (interpolated from a coarser one) with that cutoff at 450 eV and a search for lower electronic and magnetic states, and are extrapolated from a smearing of 0.1 eV to none. PBEsol, RPBE and optB86b-vdW gave single points on the coarse mesh, with spin only where r²SCAN has moments and with those structures stretched to each one's own lattice, and take r²SCAN's correction for the mesh. HSE06 did likewise at r²SCAN's lattice, for r²SCAN's lowest form and highest saddle alone, though a hybrid on so coarse a mesh is unreliable in a conductor.", "search": "The potential found 23 forms and tried 121 paths between them. r²SCAN then made 23 relaxations, screened the saddles that could matter by single points, and made 24 climbing-image elastic bands, from bent starts. No saddle's vibrations were calculated. The search allows one vacancy, within 5.3 Å of the guest, and at most one host atom on a wrong site, so it leaves out clusters of vacancies. This is diffusion through the perfect lattice, while in a real film grain boundaries are often much faster.", "definitions": "The migration barrier is the highest saddle of the lowest path found on which the guest can travel without end, over the defect's lowest form. The pair has to travel as a whole, so the vacancy must also get round the guest, or leave it and come back. A binding energy is positive where the two attract. The activation energies are the highest saddle over the lone guest on its site, with and without the cost of making the vacancy, and hold at low temperature while few guests are paired. But where a vacancy costs less than the binding energy, most guests on these sites are paired in equilibrium, so the one with equilibrium vacancies counts from the pair, and equals the migration barrier. Clusters aren't allowed for. A guest that prefers another sort of site has to pay that difference too. A removed host atom goes to a reservoir at either of two limits. Each is where the host meets that pure element (body-centred cubic W; diamond) or, if that comes first, where the other element's vacancies cost nothing. Each method has its own limits, which are named as in r²SCAN. These are outer bounds, which ignore antisites, the host's other compounds and any that the guest would form. A relaxation volume is by how much the defect would swell the crystal at a fixed shape (which the bulk modulus also assumes), and directions are on the conventional cell's three axes.", "known_errors": "Against measurements, the main method's activation energies with equilibrium vacancies, taken at a pure element's chemical potential or midway between the two and not at these records' narrower limits, were 51% off on average (2.25 eV, and at worst 101% too high, for Mo in MoSi₂) for 10 cases in TiC, ZrC, NbC, NiAl, MoSi₂, TiSi₂, CoSi₂ and TiN, and 9 were too high. That misses our mark for the values. The other functionals erred alike. The cell's size and the search's limits explain a part. The rest, which wasn't tested, is probably that real samples are off stoichiometry, and diffuse by clusters of defects or along boundaries. So diffusion in a real film may be many decades faster. The barrier wasn't checked apart from the other terms. In tests, a final mesh 1.6 times as dense moved 9 barriers by 0.01 eV on average (0.4% of their size, and 0.03 eV at most), and 21 vacancies' formation energies by 0.03 eV on average (1.4% of their size, and 0.13 eV at most). Cells of twice the size moved 14 barriers by 0.09 eV on average (3.0% of their size, and 0.39 eV at most), and 12 vacancies' formation energies by 0.07 eV on average (2.3% of their size, and 0.29 eV at most). VASP in our DFT code's place moved 7 barriers by 0.01 eV on average (0.3% of their size, and 0.02 eV at most), and 4 vacancies' formation energies by 0.01 eV on average (0.3% of their size, and 0.02 eV at most). The search can miss a lower path or form. Of 53 routes that a test searched again, twice as hard and with other potentials, 4 ended with a saddle or a resting form over 0.1 eV lower, and 2 with one that much higher, by up to 23% of the barrier. Binding energies are less sure in proportion. The denser mesh moved 7 of them by 0.03 eV on average (9% of their size, and 0.06 eV at most), and the larger cells moved 10 by 0.04 eV (10%, and 0.14 eV at most).", "host": {"name": "W₂C", "structure": "ε-Fe₂N type, a hexagonal metal with half its octahedral holes filled", "space_group": "P-31m (162)", "r²SCAN lattice constants, Å": [5.226, 5.226, 4.745], "r²SCAN bulk modulus, GPa": 352, "supercell": "108 sites, at least 11.48 Å from their images", "formation energy, eV per atom": {"r²SCAN": -0.03, "PBEsol": -0.08, "RPBE": -0.05, "optB86b-vdW": -0.07}, "r²SCAN mean Bader charges, e": {"W": 0.89, "C": -1.78}, "r²SCAN chemical potentials, in eV from the pure elements'": {"W-rich": {"W": 0.0, "C": -0.08}, "C-rich": {"W": -0.04, "C": 0.0}}}, "values": {"migration barrier, eV": {"r²SCAN": 3.26, "PBEsol": 3.25, "RPBE": 3.24, "optB86b-vdW": 3.16, "HSE06": 3.38}, "vacancy's formation energy, eV": {"against pure W": {"r²SCAN": 1.42, "PBEsol": 1.89, "RPBE": 1.39, "optB86b-vdW": 1.72}, "W-rich": {"r²SCAN": 1.42, "PBEsol": 1.87, "RPBE": 1.37, "optB86b-vdW": 1.7}, "C-rich": {"r²SCAN": 1.38, "PBEsol": 1.76, "RPBE": 1.31, "optB86b-vdW": 1.62}}, "activation energy with equilibrium vacancies, eV": {"W-rich": {"r²SCAN": 4.29, "PBEsol": 4.73, "RPBE": 4.23, "optB86b-vdW": 4.47}, "C-rich": {"r²SCAN": 4.25, "PBEsol": 4.63, "RPBE": 4.18, "optB86b-vdW": 4.39}}, "binding energy of the lowest pair, eV": {"r²SCAN": 0.39, "PBEsol": 0.38, "RPBE": 0.38, "optB86b-vdW": 0.39}, "activation energy at a fixed concentration of vacancies, eV": {"r²SCAN": 2.87, "PBEsol": 2.87, "RPBE": 2.86, "optB86b-vdW": 2.77}, "r²SCAN binding energy of a pair 5.23 Å apart, partly with the quicker settings, eV": 0.01, "the path's highest hop that moves the guest": {"in which": "an atom of W moves 2.82 Å and the guest moves 1.36 Å", "its top over the lowest pair, eV": {"r²SCAN": 2.43, "PBEsol": 2.62, "RPBE": 2.45, "optB86b-vdW": 2.48}}, "directions": "That barrier is for travel along [0 0 1] or any equivalent. A vacancy that goes further than 5.3 Å from the guest wasn't tried, and might open more directions at that barrier.", "migration barrier in all three dimensions (an upper bound), eV": {"r²SCAN": 3.37, "PBEsol": 3.51, "RPBE": 3.32, "optB86b-vdW": 3.36}, "agreement": "r²SCAN, PBEsol, RPBE and optB86b-vdW put the migration barrier from 3.16 to 3.26 eV, a spread of 3% of r²SCAN's value."}, "rates": {"about": "Each is log₁₀ of a rate in s⁻¹, as ν exp(−E/kT) with that functional's energy. ν is 4.9 THz, the frequency in a sine-shaped well of the limiting hop's r²SCAN height, length and mass. That leaves out the entropy and the number of equivalent hops, which can add two or more decades, and an error of 0.1 eV is 0.75 decades at 400 °C.", "one pair's passages over the highest saddle": {"100 °C": {"r²SCAN": -31.4, "PBEsol": -31.1, "RPBE": -31.1, "optB86b-vdW": -30.0}, "400 °C": {"r²SCAN": -11.7, "PBEsol": -11.6, "RPBE": -11.6, "optB86b-vdW": -11.0}, "800 °C": {"r²SCAN": -2.6, "PBEsol": -2.6, "RPBE": -2.5, "optB86b-vdW": -2.2}}}, "the lowest form, in r²SCAN": {"form": "The guest is on a site of W, 0.65 Å from its centre. Empty site: W (2.3 Å from the guest).", "guest's nearest atoms' distances, Å": {"C": [2.24, 2.34, 2.34], "W": [2.74, 2.74, 2.77, 2.77]}, "guest's Bader charge, e": 0.15, "guest's Bader volume, Å³": 15.6, "guest's moment, μB": 0.0, "relaxation volume, Å³": -2.3, "atoms around the guest (x y z from it, Å)": "C -1.07 -1.84 0.68; C 1.56 -0.34 -1.71; C -1.07 1.18 -1.71; W 0.68 -1.89 1.87; W -1.98 -0.35 1.87; W 2.45 1.20 -0.50; W -0.19 2.72 -0.50; W 2.42 -1.82 -0.52; W -2.79 1.18 -0.52; C 1.50 2.60 0.72; W 0.67 1.16 -2.87; C 1.53 -0.32 2.97; C -1.04 1.17 2.97; W -0.21 -3.40 -0.45; W -2.84 -1.88 -0.45"}, "the highest saddle, in r²SCAN": {"on a hop in which": "an atom of W moves 1.71 Å", "that atom's nearest atoms' distances, Å": {"C": [2.06, 2.09, 2.28, 2.57], "W": [2.63]}, "guest's nearest atoms' distances, Å": {"C": [2.26, 2.29, 2.34], "W": [2.69, 2.78, 2.78, 2.78, 2.8, 2.82]}, "guest's Bader charge, e": -0.08, "guest's Bader volume, Å³": 14.4, "guest's moment, μB": 0.0, "relaxation volume, Å³": -1.2, "atoms around the guest (x y z from it, Å)": "C 1.62 -0.29 -1.55; C -1.08 1.23 -1.60; C -1.21 -1.90 0.66; W 0.79 1.39 2.17; W -2.05 -1.46 -1.17; W 0.60 -1.84 2.00; W -1.97 -0.41 1.92; W 2.50 1.22 -0.34; W -0.23 2.79 -0.33; W 0.72 1.26 -2.66; W 2.49 -1.81 -0.36; W -2.82 1.28 -0.49; C 1.57 2.74 0.79; W 0.67 -1.73 -2.69; W -0.11 -3.43 -0.27"}, "path": {"about": "Energies here are r²SCAN's with the quicker settings, over form A, which is the lowest with the final ones. These hops can be repeated without end, and each round advances the guest by 4.75 Å along [0 0 1] on average.", "forms": {"A": {"energy, eV": 0.0, "form": "The guest is on a site of W, 0.65 Å from its centre. Empty site: W (2.3 Å from the guest)."}, "B": {"energy, eV": 0.16, "form": "The guest is on a site of W, 0.22 Å from its centre. Empty site: W (4.1 Å from the guest)."}, "C": {"energy, eV": 0.5, "form": "The guest is on a site of W, 0.22 Å from its centre. Empty site: W (3.1 Å from the guest)."}, "D": {"energy, eV": 0.25, "form": "The guest lies off the sites, 1.53 Å from the nearest. Empty sites: W (1.5 Å from the guest), W (1.5 Å from the guest)."}, "E": {"energy, eV": 2.94, "form": "The guest is on a site of W, 0.59 Å from its centre. Empty or shared sites: W (3.4 Å from the guest), W (3.5 Å from the guest). An atom of W (2.7 Å from the guest) lies off the sites, 2.07 Å from an atom of C."}, "F": {"energy, eV": 0.57, "form": "The guest is on a site of W, 0.23 Å from its centre. Empty site: W (3.1 Å from the guest)."}}, "hops": [{"from": "B", "to": "C", "in which": "an atom of W moves 2.8 Å", "top, eV": 2.24}, {"from": "C", "to": "D", "in which": "an atom of W moves 2.82 Å and the guest moves 1.36 Å", "top, eV": 2.36}, {"from": "D", "to": "C", "in which": "an atom of W moves 2.82 Å and the guest moves 1.36 Å", "top, eV": 2.36}, {"from": "C", "to": "E", "in which": "an atom of W moves 1.67 Å", "top, eV": 2.99}, {"from": "E", "to": "F", "in which": "an atom of W moves 1.71 Å", "top, eV": 3.2}, {"from": "F", "to": "F", "in which": "the guest moves 3.22 Å", "top, eV": 1.02}, {"from": "F", "to": "E", "in which": "an atom of W moves 1.71 Å", "top, eV": 3.2}, {"from": "E", "to": "C", "in which": "an atom of W moves 1.67 Å", "top, eV": 2.99}, {"from": "C", "to": "B", "in which": "an atom of W moves 2.8 Å", "top, eV": 2.24}]}, "run_times": ["r²SCAN relaxation of the perfect supercell, in our DFT code (108 atoms): 67 s on 16 vCPUs (AMD EPYC).", "r²SCAN single points at the full cutoff, on the fine mesh with a search for lower electronic states, and on the coarse mesh, in our DFT code, 9 runs (107 to 108 atoms): 309 to 1,544 s each on 32 vCPUs (AMD EPYC, Intel Xeon).", "single points in PBEsol, RPBE, optB86b-vdW, in our DFT code, 4 runs (107 to 108 atoms): 104 to 1,137 s each on 8 vCPUs (AMD EPYC, AMD EPYC 9755, Intel Xeon).", "relaxations of a reference crystal or molecule in each functional, in our DFT code, 8 runs (1 to 9 atoms): 5 to 50 s each on 8 vCPUs (AMD EPYC, Intel Xeon).", "a search for forms and paths with the learned potential PET-OMat-S 1.0, which only proposes structures (107 atoms): 836 s on 8 vCPUs (AMD EPYC).", "a stretch of the search for the lowest path, which is many r²SCAN relaxations and elastic bands, in our DFT code, 6 runs (107 atoms): 223 to 3,879 s each on 16 vCPUs (AMD EPYC, Intel Xeon).", "single points in HSE06, in our DFT code (107 atoms): 53 s on one H100.", "a search for single sites' forms with the learned potential PET-OMat-S 1.0, which only proposes structures, 2 runs (107 to 108 atoms): 51 to 412 s each on 4 vCPUs (AMD EPYC, Intel Xeon).", "r²SCAN relaxations of one site, in our DFT code, 2 runs (107 to 108 atoms): 149 to 577 s each on 8 vCPUs (AMD EPYC, Intel Xeon)."]}